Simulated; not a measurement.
{"formula": "PdGeO4", "space_group": "C2/m", "property": "point defect", "of": {"defect": "C on O's site", "site": ["O", "4i", 0.3891, 0, 0.1441]}, "method": {"name": "r²SCAN+rVV10 supercell at one k-point, searched from several starting structures in PBEsol, corrected for its size, and set against HSE06's band edges", "program": "VASP 6.6.1, with our DFT code for the band edges and the permittivity, and pydefect 0.10.1 for the correction", "known_error": "Twenty-four acceptors' levels were 0.26 eV from measured ones on average, and mostly too deep; formation energies were 0.5 eV off for Schottky and Frenkel pairs, nearly all in halides, and a like calculation of neutral oxygen vacancies was 0.8 eV off."}, "notes": ["Charges from +4 to −2 were calculated, in a supercell of 72 atoms whose images lie 9.9 Å apart. There, at one mean-value k-point, away from Γ, VASP relaxed 27 defect structures with PBEsol, and then, with r²SCAN+rVV10, the best at each charge that the defect held. A relaxation stops, often at its first step in the second functional, once it is predicted to gain under 4 meV more in the first or 8 meV in the second, and that gain is counted. One that runs out of steps may have up to 50 meV left. The size correction (after Kumagai and Oba) uses a static permittivity of 3.7 to 14.9 by axis. Of two sites it is on the one that is lowest at a charge of −2, by 0.80 eV in PBEsol. Its other charges were started only there, and on another site its levels may differ.", "The remaining notes are on the crystal's structure and ground state.", "In our tests on compounds of Rh, Ir, Pd, Pt or Au with oxygen or a halogen, the gap in r²SCAN+rVV10 was typically 30 to 50% narrower than HSE06's, which may itself be too wide."], "caution": "Some of these results are doubtful; see the notes after them.", "structure": {"cell": {"a": 8.943, "b": 2.937, "c": 5.132, "beta": 101}, "sites": [["Pd", "2a", 0, 0, 0], ["Ge", "2d", 0, 0.5, 0.5], ["O", "4i", 0.1097, 0, 0.3792], ["O", "4i", 0.3891, 0, 0.1441]], "relaxed_in": "r²SCAN+rVV10", "starting_structure": "a calculated one from the Alexandria database"}, "values": {"stable_charges": null, "transition_levels": null, "formation_energy_with_fermi_level_at_valence_band_top_eV": null, "formation_energy_with_fermi_level_in_mid_gap_eV": null}, "ground_state": {"method": "r²SCAN+rVV10", "program": "our DFT code", "energy_above_hull_meV_per_atom": 95, "magnetic_order": "none"}, "notes_on_the_results": {"notes": ["The band edges are HSE06's, by our DFT code, 3.1 eV apart. Aligned by the mean electrostatic potential, HSE06's valence-band top lies 0.95 eV below r²SCAN+rVV10's, and its conduction-band bottom 0.36 eV above r²SCAN+rVV10's, whose gap is 1.79 eV with the supercell's settings. Unless it is said below, a deep level stays put while those edges move, so its depth changes by that edge's shift.", "The defect's levels aren't settled, since at a charge of 0 a run didn't finish or didn't settle.", "The study goes on without counting those runs of the defect, so none of the numbers below is settled. As the Fermi level rises through the gap, the defect's charge goes from +4 to +3, then +1, then 0. (+4/+3) lies 1.02 eV above the valence-band top and 2.09 eV below the conduction-band bottom. (+3/+1) lies 1.75 eV above the valence-band top and 1.36 eV below the conduction-band bottom. It takes more than one electron at once, but there the charge +2 lies 0.04 eV higher, so near that a negative U isn't shown. (+1/0) isn't settled: at a charge of 0, a state that holds its electron may be missing. It isn't known whether the defect can turn negative.", "At a charge of +1, with three unpaired electrons and 61% of the atoms' spin on three Pd and one O, it has 3 O at 1.28 to 1.33 Å, where O had 1 Ge at 1.90 Å and 2 Pd at 1.99 Å (of which 2 Pd are now 2.93 Å away and 1 Ge is now 3.19 Å away), and lies 3.0 Å off the site, and one Ge atom has moved 1.4 Å off its site. At a charge of +3, with one unpaired electron and 62% of the atoms' spin on two Pd, one Ge and one O, it has 3 O at 1.28 to 1.37 Å, where O had 1 Ge at 1.90 Å and 2 Pd at 1.99 Å (of which 2 Pd are now 2.93 Å away and 1 Ge is now 3.24 Å away), and lies 3.0 Å off the site, and one Ge atom has moved 1.4 Å off its site. At a charge of +4, it has 3 O at 1.27 to 1.35 Å, where O had 1 Ge at 1.90 Å and 2 Pd at 1.99 Å (of which 2 Pd are now 2.92 Å away and 1 Ge is now 3.24 Å away), and lies 3.0 Å off the site, and one Ge atom has moved 1.3 Å off its site.", "Formation energy, not settled: 5.34 eV with the Fermi level in mid-gap (−0.35 eV at the valence-band top and 7.11 eV or less at the conduction-band bottom), with chemical potentials, counted from the elements at 0 K, of −3.61 eV for C and −0.27 eV for O, in equilibrium with solid PdO₂ (structure by analogy), solid CO₂ from the Materials Project and solid Pd₂O₃ from OQMD. By these energies the crystal can't form from O₂ at 1000 K and 1 bar (−1.10 eV for O), so, of the growths that its competing phases allow, the one that needs the least of that gas is taken, whether or not it is the best. Where the energy is below zero, the defect would form until it had moved the Fermi level. These energies put the crystal 95 meV per atom above its competing phases of other formulas, so it is taken as level with them, which narrows the chemical potentials' range or fixes them.", "At a charge of +2 the defect can capture a hole from the valence-band top, which frees 1.79 eV. Its luminescence isn't settled, since its levels aren't, so these numbers are only for information. The atoms then move, by 2.0 amu^½ Å in mass-weighted distance, and give 0.49 eV to phonons, so the emission peaks at 1.30 eV. Of that relaxation, 0.29 eV is the correction for the cell's size, mostly for the ions' polarisation beyond it. The motion and its forces are only those within the cell. By the forces that set off that motion, the phonons' mean energy is 56 meV, and so the Huang–Rhys factor is 8.8. That makes the band 0.39 eV wide at half its height in the cold, and 0.44 eV at 300 K. The two states' parabolas cross 0.86 eV up, which is the classical barrier to capture without light. Any error in HSE06's gap passes into these energies. This capture is at the level (+3/+2), 1.79 eV above the valence-band top and 1.32 eV below the conduction-band bottom. That isn't among the levels above, since the state at a charge of +2 misses being stable by 0.04 eV where it comes nearest. In that state, it has 3 O at 1.27 to 1.39 Å, where O had 1 Ge at 1.90 Å and 2 Pd at 1.99 Å (of which 2 Pd are now 2.93 Å away and 1 Ge is now 3.25 Å away), and lies 3.0 Å off the site, and one Ge atom has moved 1.4 Å off its site.", "At a charge of 0 at least one starting structure didn't settle, or rearranged the whole cell, and is left out.", "These further numbers aren't settled. By r²SCAN+rVV10's own states, at +4, +3, +2, +1, 0, −1 and −2, (+1/−1) lies 0.00 eV below the conduction-band bottom, and (+1/0) lies 0.55 eV inside the conduction band. A carrier in a wide orbital is counted from its band edge there, and moves with it from r²SCAN to HSE06. The energy of so spread an electron depends on the cell. At its one k-point, the perfect crystal's lowest empty level lies 0.27 eV above the conduction-band bottom.", "No charge more positive than +4 was calculated, though it may reach one, so a level may be missing, and the formation energy too high. Each charge's spin was chosen at a k-point that splits degenerate levels, and in PBEsol unless another came close there, so a higher one may be the true one. At a charge of +1, +3 and +4 it has moved so far that it is really an interstitial beside a vacancy. Only the nearest neighbours are listed, so longer bonds may be left out."]}, "run_times": {"this_property": ["Our DFT code, r²SCAN single point, 2 runs (6 atoms): 5 s (128 k-points) and 9 s (648 k-points) on 4 vCPUs (AMD EPYC).", "Our DFT code, r²SCAN single point with band energies, 3 runs (6 atoms, 128 k-points): from 6 s (bands at 45 k-points) to 8 s (bands at 235 k-points) on 4 vCPUs (AMD EPYC), summing to 20 s.", "Our DFT code, HSE06 single point with band energies (6 atoms, 128 k-points, bands at 4 k-points): 43 s on 16 vCPUs (AMD EPYC).", "Our DFT code, r²SCAN single point with band energies (6 atoms, 288 k-points, bands at 4 k-points): 7 s on 4 vCPUs (AMD EPYC).", "Our DFT code, r²SCAN DFPT Γ-point phonons, permittivity and Born charges with their ground state (6 atoms, 240 k-points, further k-points of its own for the field's response): 17 s on 16 vCPUs (AMD EPYC).", "pydefect, finite-size charge corrections, 31 runs: 2 to 3 s each on 4 vCPUs, summing to 81 s.", "Its runs, timed or not, include those on the perfect crystal, and any on an element, but not those behind its hull of competing phases."]}}